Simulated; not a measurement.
{"formula": "Zr3RhPt2Zn2Al", "space_group": "Amm2", "property": "electric field gradients and quadrupole couplings", "method": {"name": "r²SCAN", "program": "dft", "known_error": "These runs use's own PAW data, which differ from the ground state's."}, "notes": ["The gradients are for atoms at rest. Vzz is the tensor's principal value of largest size. A coupling is the size of eQVzz/h, for the isotope's tabulated quadrupole moment Q (Stone, IAEA, INDC(NDS)-0833, 2021). A site's number counts its element's sites in the structure's order.", "Spin–orbit coupling is left out, which can move the gradients at and beside Pt. In our tests it moved some heavy elements' by next to nothing, and Bi's in Bi₂Se₃ by over half.", "We haven't compared a gradient at Pt with measurement, so the known error doesn't cover it."], "caution": "Some of these results are doubtful; see the notes after them.", "values": {"sites": {"Zr1": {"Vzz_1e21_V_per_m2": -3.37, "asymmetry": 0.68, "isotope": "91Zr", "quadrupole_coupling_size_MHz": 14.4, "highest_NQR_line_MHz": 4.0}, "Zr2": {"Vzz_1e21_V_per_m2": -2.9, "asymmetry": 0.64, "isotope": "91Zr", "quadrupole_coupling_size_MHz": 12.4, "highest_NQR_line_MHz": 3.47}, "Rh": {"Vzz_1e21_V_per_m2": 6.24, "asymmetry": 0.24}, "Pt": {"Vzz_1e21_V_per_m2": 35.9, "asymmetry": 0.1, "Vzz_axis": "along a"}, "Zn": {"Vzz_1e21_V_per_m2": 1.54, "asymmetry": 0.11, "isotope": "67Zn", "quadrupole_coupling_size_MHz": 4.55, "highest_NQR_line_MHz": 1.36}, "Al": {"Vzz_1e21_V_per_m2": -0.22, "asymmetry": 0.99, "isotope": "27Al", "quadrupole_coupling_size_MHz": 0.765, "highest_NQR_line_MHz": 0.203}}}, "structure": {"cell": {"a": 3.519, "b": 12.474, "c": 7.094}, "sites": [["Zr", "2a", 0, 0, 0], ["Zr", "4d", 0, 0.2013, 0.4136], ["Rh", "2a", 0, 0, 0.6027], ["Pt", "4e", 0.5, 0.1635, 0.1142], ["Zn", "4e", 0.5, 0.1328, 0.7395], ["Al", "2b", 0.5, 0, 0.3544]], "relaxed_in": "r²SCAN", "starting_structure": "a calculated one from the Open Quantum Materials Database"}, "ground_state": {"method": "r²SCAN", "program": "dft", "energy_above_hull_meV_per_atom": 24, "magnetic_order": "none"}, "notes_on_the_results": {"notes": ["By Löwdin's projections in the DFT code, Pt's d orbitals hold 8.94 electrons, and dxy + dx²−y² − (dxz + dyz)/2 − dz² is +0.01, with z along the axis of Vzz. These counts move charge from anions to cations, so they compare only between sites with like neighbours, and to about 0.03 electron. A positive imbalance makes Vzz more positive, but uneven p orbitals, which aren't counted, often outweigh it.", "The gradient at Pt is what is left of large parts that cancel.", "At Zr1, Zr2, Rh, Zn and Al, a coarser mesh of k-points may change the gradient by up to a quarter, or by 0.04 × 10²¹ V/m² where it is small.", "Where the asymmetry is near 1, Vzz's sign and axis say little."]}, "run_times": {"this_property": ["r²SCAN single point with electric field gradients (9 atoms, 2,688 k-points): 4.4 min on 4 vCPUs (Intel Xeon).", "r²SCAN single point with electric field gradients on a coarser k-mesh as a check (9 atoms, 1,248 k-points): 2.8 min on 4 vCPUs (Intel Xeon).", "r²SCAN single point (9 atoms, 576 k-points): 48 s on 4 vCPUs (AMD EPYC).", "Together these used 32 vCPU-minutes."]}}